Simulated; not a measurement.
{"formula": "Sc3PtC4", "space_group": "Immm", "property": "plasma frequency and Fermi velocity", "method": {"name": "r²SCAN", "program": "The DFT code and BoltzTraP2 26.3.1", "known_error": "In our tests on 28 metals, its plasma frequencies missed the measured ones by 13% in the median and were mostly too high, most of all in the magnets Fe and FeSn, at 1.7 and 2.6 times the measured."}, "notes": ["BoltzTraP2 interpolated the bands from 941 irreducible k-points. The sums over the Fermi surface are at 300 K, without spin–orbit coupling. The plasma frequency is Drude's, unscreened. All electrons are taken to have one mean free path λ, which isn't calculated. Correlations that make electrons heavier are left out."], "values": {"plasma_frequency_eV": 2.8, "rms_fermi_velocity_1e5_m_per_s": 4.55, "resistivity_times_mean_free_path_1e-16_ohm_m2": 30.0, "lowest_plasma_frequency_eV": 1.47, "highest_plasma_frequency_eV": 3.68, "resistivity_times_mean_free_path_along_best_axis_1e-16_ohm_m2": 18.5, "resistivity_times_mean_free_path_along_worst_axis_1e-16_ohm_m2": 82.1}, "structure": {"cell": {"a": 3.477, "b": 4.469, "c": 12.114}, "sites": [["Sc", "2a", 0, 0, 0], ["Sc", "4j", 0.5, 0, 0.3095], ["Pt", "2c", 0.5, 0.5, 0], ["C", "8l", 0, 0.3367, 0.3716]], "relaxed_in": "r²SCAN", "starting_structure": "a calculated one from the Open Quantum Materials Database"}, "ground_state": {"method": "r²SCAN", "program": "dft", "energy_above_hull_meV_per_atom": 70, "magnetic_order": "none"}, "notes_on_the_results": {"notes": ["The plasma frequency is 3.68 eV along a, 2.80 along b and 1.47 along c, with a root mean square of 2.80. On their own k-mesh, these sums have 0.17 states per eV and atom at the Fermi level.", "The resistivity times λ is 18.5 × 10⁻¹⁶ Ω m² along a, 29.6 along b and 82.1 along c, with a harmonic mean of 30.0."]}, "run_times": {"this_property": ["r²SCAN single point with band energies (8 atoms, 480 k-points, bands at 145 k-points): 13 s on 4 vCPUs (AMD EPYC).", "r²SCAN single point with band energies, 4 runs (8 atoms, 480 k-points): from 6 s (bands at 408 k-points) to 7 s (bands at 320 k-points) on 16 vCPUs (AMD EPYC), summing to 27 s.", "BoltzTraP2, band interpolation and Boltzmann transport, 3 runs (8 atoms, 4 bands): from 3 s (145 irreducible k-points) to 5 s (941 irreducible k-points) on 4 vCPUs (Intel Xeon), summing to 12 s.", "Together these used 8.9 vCPU-minutes."]}}